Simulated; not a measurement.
{"formula": "SrMg2Ir", "space_group": "Cmcm", "property": "surface energy and work function", "of": {"face": "(0 1 0)", "termination": "Sr, with 2 Mg at 1.35 Å beneath it as cut"}, "method": {"name": "r²SCAN on a slab", "program": "dft", "known_error": "In our r²SCAN tests, work functions were 0.2 eV too low on average and up to 0.7 (37 faces of 16 crystals), and five elements' mean surface energies within 21% of measurement; compounds' are untested."}, "notes": ["The surface stress is rough: in our test on one face of a metal, it went from 0.8 to 1.9 N/m with the mesh and the thickness.", "The cut breaks 22.9 Sr–Mg (3.63 Å) and 5.7 Sr–Ir (3.15 Å) bonds per nm², for the two new faces together.", "The slab is bare and stoichiometric. A learned potential (PET-OMat) chose its cut and starting positions, from which r²SCAN relaxed it. A reconstruction may have been missed, and no other thickness was tried.", "The values leave out spin–orbit coupling."], "values": {"surface_energy_J_per_m2": 0.61, "work_function_eV": 2.4, "tensile_surface_stress_averaged_over_directions_N_per_m": 0.7, "outer_atoms_move_out_from_slab_middle_A": {"Sr": -0.07}}, "structure": {"cell": {"a": 4.323, "b": 11.097, "c": 8.067}, "sites": [["Sr", "4c", 0, 0.0515, 0.25], ["Mg", "8f", 0, 0.3268, 0.0636], ["Ir", "4c", 0, 0.7678, 0.25]], "relaxed_in": "r²SCAN", "starting_structure": "a calculated one, made by putting other elements into a structure from the Materials Project or the Crystallography Open Database and relaxing it with the learned potential PET-OMat", "slab": {"atoms": 24, "thickness_A": 16.6, "surface_cell": {"a": 4.32, "b": 8.07, "gamma": 90.0}}}, "ground_state": {"method": "r²SCAN", "program": "dft", "energy_above_hull_meV_per_atom": 0, "magnetic_order": "none"}, "run_times": {"this_property": ["The learned potential PET-OMat, first guess at the structure, which DFT may not use (8 atoms): 9 s on 4 vCPUs (AMD EPYC).", "The learned potential PET-OMat, screening and relaxations of candidate slabs, 3 runs (at most 112 atoms): from 30 s (1 face) to 2.5 min (13 faces) on 16 vCPUs (AMD EPYC), summing to 3.6 min.", "r²SCAN relaxation in a fixed cell, 3 runs (cell with vacuum, 4 steps): from 16 s (24 atoms, 45 k-points) to 63 s (40 atoms, 20 k-points) on 16 vCPUs, summing to 1.7 min.", "r²SCAN single point, 6 runs: from 14 s (8 atoms, 1,050 k-points) to 55 s (40 atoms, 35 k-points, cell with vacuum) on 16 vCPUs, summing to 2.5 min.", "Together these used 2.1 vCPU-hours.", "These runs were for 3 cuts of its faces together."]}}